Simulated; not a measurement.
{"formula": "Hg2ZnS3", "space_group": "Cmc2_1", "property": "Raman spectrum", "method": {"name": "harmonic modes at Γ, from force constants, Born charges and Raman tensors by perturbation theory in r²SCAN, with Placzek's formula for a powder's areas at 532 nm and 300 K, off resonance", "program": "The DFT code, with our own scripts for the modes, their symmetries and their areas", "known_error": "In our tests on 40 insulators, half of 110 measured Raman lines were met within 1.4%, and nine in ten within 7%."}, "notes": ["Strongest means of largest area. Widths aren't calculated, and a narrow line may stand taller.", "Only a few kinds of bond are examined in naming a mode's motion, so it may also stretch others.", "Polar modes are given at their transverse frequencies, with only the Raman area that is scattered within about 15 cm⁻¹ of those. Their longitudinal and oblique waves scatter at other frequencies, and are left out of the lines, the total and the shares.", "The values leave out spin–orbit coupling."], "caution": "Some of these results are doubtful; see the notes after them.", "structure": {"cell": {"a": 12.163, "b": 7.035, "c": 6.626}, "sites": [["Hg", "8b", 0.1621, 0.1712, 0], ["Zn", "4a", 0, 0.3397, 0.4985], ["S", "4a", 0, 0.3579, 0.8524], ["S", "8b", 0.1558, 0.1774, 0.3876]], "relaxed_in": "r²SCAN", "starting_structure": "a calculated one from the Alexandria database"}, "values": {"lines_allowed_by_symmetry": 33, "strongest_line_cm-1": null, "strongest_line_percent_of_area": null, "strongest_line_efficiency_1e-9_per_cm_per_sr": null, "total_efficiency_1e-9_per_cm_per_sr": null, "lines": [{"frequency_cm-1": 27, "symmetry": "A2", "area_percent_of_strongest": null, "kinetic_energy_and_motion": "Hg 91%"}, {"frequency_cm-1": 28, "symmetry": "A1", "area_percent_of_strongest": null, "kinetic_energy_and_motion": "Hg 91%"}, {"frequency_cm-1": 34, "symmetry": "B1", "area_percent_of_strongest": null, "kinetic_energy_and_motion": "Hg 96%"}, {"frequency_cm-1": 36, "symmetry": "A2", "area_percent_of_strongest": null, "kinetic_energy_and_motion": "Hg 95%"}, {"frequency_cm-1": 45, "symmetry": "A1", "area_percent_of_strongest": null, "kinetic_energy_and_motion": "Hg 82%"}, {"frequency_cm-1": 45, "symmetry": "B2", "area_percent_of_strongest": null, "kinetic_energy_and_motion": "Hg 87%"}, {"frequency_cm-1": 50, "symmetry": "B1", "area_percent_of_strongest": null, "kinetic_energy_and_motion": "Hg 80%"}, {"frequency_cm-1": 57, "symmetry": "A2", "area_percent_of_strongest": null, "kinetic_energy_and_motion": "Hg 78%, Zn 15%"}, {"frequency_cm-1": 59, "symmetry": "B2", "area_percent_of_strongest": null, "kinetic_energy_and_motion": "Hg 73%, Zn 20%"}, {"frequency_cm-1": 74, "symmetry": "A1", "area_percent_of_strongest": null, "kinetic_energy_and_motion": "Zn 61%, Hg 21%, S 19%"}, {"frequency_cm-1": 109, "symmetry": "B2", "area_percent_of_strongest": null, "kinetic_energy_and_motion": "Hg 48%, Zn 38%"}, {"frequency_cm-1": 113, "symmetry": "B1", "area_percent_of_strongest": null, "kinetic_energy_and_motion": "Hg 42%, Zn 40%, S 18%"}, {"frequency_cm-1": 126, "symmetry": "A2", "area_percent_of_strongest": null, "kinetic_energy_and_motion": "Zn 61%, Hg 24%"}, {"frequency_cm-1": 134, "symmetry": "A1", "area_percent_of_strongest": null, "kinetic_energy_and_motion": "Zn 62%, Hg 23%"}, {"frequency_cm-1": 155, "symmetry": "B2", "area_percent_of_strongest": null, "kinetic_energy_and_motion": "Zn 77%"}, {"frequency_cm-1": 199, "symmetry": "A1", "area_percent_of_strongest": null, "kinetic_energy_and_motion": "S 78%, Zn 17%"}, {"frequency_cm-1": 211, "symmetry": "B1", "area_percent_of_strongest": null, "kinetic_energy_and_motion": "S 72%, Zn 23%"}, {"frequency_cm-1": 211, "symmetry": "B2", "area_percent_of_strongest": null, "kinetic_energy_and_motion": "S 74%, Zn 21%"}, {"frequency_cm-1": 219, "symmetry": "A2", "area_percent_of_strongest": null, "kinetic_energy_and_motion": "S 91%"}, {"frequency_cm-1": 230, "symmetry": "A1", "area_percent_of_strongest": null, "kinetic_energy_and_motion": "S 84%"}, {"frequency_cm-1": 250, "symmetry": "B1", "area_percent_of_strongest": null, "kinetic_energy_and_motion": "S 95%"}, {"frequency_cm-1": 253, "symmetry": "A2", "area_percent_of_strongest": null, "kinetic_energy_and_motion": "S 96%"}, {"frequency_cm-1": 258, "symmetry": "B1", "area_percent_of_strongest": null, "kinetic_energy_and_motion": "S 97%"}, {"frequency_cm-1": 258, "symmetry": "A2", "area_percent_of_strongest": null, "kinetic_energy_and_motion": "S 98%"}, {"frequency_cm-1": 265, "symmetry": "B2", "area_percent_of_strongest": null, "kinetic_energy_and_motion": "S 96%"}, {"frequency_cm-1": 277, "symmetry": "A1", "area_percent_of_strongest": null, "kinetic_energy_and_motion": "S 95%"}, {"frequency_cm-1": 282, "symmetry": "B2", "area_percent_of_strongest": null, "kinetic_energy_and_motion": "S 85%; stretches Zn–S"}, {"frequency_cm-1": 288, "symmetry": "A2", "area_percent_of_strongest": null, "kinetic_energy_and_motion": "S 83%, Zn 16%; stretches Zn–S"}, {"frequency_cm-1": 300, "symmetry": "B2", "area_percent_of_strongest": null, "kinetic_energy_and_motion": "S 91%; stretches Zn–S"}, {"frequency_cm-1": 305, "symmetry": "A1", "area_percent_of_strongest": null, "kinetic_energy_and_motion": "S 90%; stretches Zn–S"}, {"frequency_cm-1": 309, "symmetry": "B1", "area_percent_of_strongest": null, "kinetic_energy_and_motion": "S 90%; stretches Zn–S"}, {"frequency_cm-1": 310, "symmetry": "A1", "area_percent_of_strongest": null, "kinetic_energy_and_motion": "S 89%; stretches Zn–S"}, {"frequency_cm-1": 312, "symmetry": "B2", "area_percent_of_strongest": null, "kinetic_energy_and_motion": "S 97%; stretches Zn–S"}], "optical_modes_by_where_symmetry_allows_them": {"Raman": "8A2", "Raman and infrared": "9A1 + 7B1 + 9B2"}, "mean_electronic_permittivity": 7.67}, "ground_state": {"method": "r²SCAN", "program": "dft", "energy_above_hull_meV_per_atom": 27, "magnetic_order": "none"}, "notes_on_the_results": {"notes": ["In r²SCAN the least direct gap is only 0.64 eV, under our limit of 0.7 eV, below which a response of third order depends strongly on the gap, and may not be converged. So the lines' areas are unsettled, and nothing that rests on them counts as a value.", "Its lines under 50 cm⁻¹ aren't counted among the strongest, in the shares or in the efficiencies. They lie close to the laser's own line, and their areas go nearly as the inverse square of an unsure frequency. As calculated, and in percent of the strongest line above 50 cm⁻¹, those areas are 75 at 27, 93 at 28, under 1 at 34, 2 at 36, 53 at 45, 22 at 45 and 17 at 50 cm⁻¹.", "By the unsettled areas, the line of largest area above 50 cm⁻¹, at 74 cm⁻¹ and of symmetry A1, has an efficiency of 1475 × 10⁻⁹ per cm and steradian, and 33% of the area of all the transverse lines above 50 cm⁻¹. Together, they have 4537 × 10⁻⁹ per cm and steradian.", "In the vibration at 74 cm⁻¹, with the largest move of an atom taken as 0.1 Å, the first-order changes of length include −0.02 to +0.02 Å for Zn–S (2.33 to 2.35 Å long) and −0.02 to +0.04 Å for Hg–S (2.56 to 2.57 Å long).", "For the three strongest lines above 50 cm⁻¹ by the unsettled areas, the sites with at least 15% of the kinetic energy are: Zn (61%), Hg (21%) and S1 (17%) in the A1 line at 74 cm⁻¹; S1 (62%) and S2 (33%) in the A1 line at 277 cm⁻¹; S2 (71%) and S1 (19%) in the A1 line at 305 cm⁻¹. An element's sites are numbered in the structure's order.", "With a least direct gap of only 0.64 eV in r²SCAN, the Raman strengths are rough, and in our test a gap of 1.2 eV gave ZnO the wrong strongest line. They grow fast as a gap narrows, so any error in the gap shows in them, and a laser of 2.33 eV that is near the real gap, or above it, gives other strengths, by resonance.", "A separate calculation of its harmonic spectrum, by frozen waves, found no imaginary mode at its own wavevectors.", "The remaining notes are on the crystal's structure and ground state.", "Without spin–orbit coupling, a narrow gap in r²SCAN of a compound of Sb, Te, Hg or Tl can be too wide as well as too narrow."]}, "run_times": {"this_property": ["r²SCAN DFPT Γ-point phonons, permittivity and Born charges with their ground state (12 atoms, 126 k-points, further k-points of its own for the field's response): 1.8 min on 16 vCPUs (AMD EPYC).", "r²SCAN DFPT Raman tensors and χ⁽²⁾ with their ground state (12 atoms, 4×4×4 k-mesh, 252-point k-mesh for the density and further k-points of its own for the field's response): 24 min on 16 vCPUs (AMD EPYC).", "Together these used 6.9 vCPU-hours."]}}